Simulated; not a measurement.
{"formula": "YNiBi", "space_group": "F-43m", "property": "band gap's change with temperature", "method": {"name": "the non-adiabatic theory of Allen, Heine and Cardona, with r²SCAN's electrons and harmonic phonons from displaced atoms in a supercell, and a learned potential's thermal expansion", "program": "VASP 6.6.1, with our DFT code for the Born charges, the electronic permittivity and the expansion's effect on the gap; UPET 0.3.1 for the learned potentials; phonopy 4.13.0 to test the phonons; and our own scripts for the force constants, the longest polar waves, Fröhlich's estimate and the expansion", "known_error": "In our tests on tetrahedral group IV, III–V and II–VI semiconductors, 12 slopes near 300 K were typically 12% off measurement, mostly too gentle, and 15 zero-point shifts 40% off (most against the values in Miglio et al., arXiv:2011.12765), mostly too large in size, but other crystals may err far more: in LiH the method missed nearly all of the gap's measured fall from 0 to 300 K."}, "notes": ["Each shift, and each change of the cell, is from the static crystal, whose atoms are at rest. A band edge's shift is positive upward in energy. The edges' wave vectors are the ground state's, and a real or warm crystal may order its valleys otherwise. Excitons, spin–orbit coupling and the phonons' anharmonicity are left out.", "The thermal expansion is by the quasi-harmonic approximation to first order, in the learned potential PET-OMAD, on a structure that the potential relaxed and DFT didn't. Its strains are put on the cell that is given, and DFT gives their effect on the gap.", "Such potentials' expansions are typically 10 to 20% off measurement, and sometimes far more.", "The phonons were calculated in one supercell, of 48 atoms and with one wave vector for its electrons, and interpolated to a mesh of 28×28×28, with a correction for longer polar waves.", "With Bi, spin–orbit coupling can change an edge and its shift.", "Fröhlich's binding, αħω, is what the field of the polar phonons alone would give a carrier at its band edge, and is only for comparison. Its mass is the square of the mean of √m over directions and over the edge's bands, a polar phonon's energy from the edge.", "The gap at 300 K is the ground state's gap without spin–orbit coupling plus the shift, so it has that gap's error.", "The remaining notes are on the crystal's structure and ground state.", "Without spin–orbit coupling, the gap in r²SCAN of a compound of Pb, Bi or Po can be far wider than the real one, as it is in PbTe and Bi₂Te₃."], "caution": "Some of these results are doubtful; see the notes after them.", "structure": {"cell": {"a": 6.449}, "sites": [["Y", "4a", 0, 0, 0], ["Ni", "4c", 0.25, 0.25, 0.25], ["Bi", "4b", 0.5, 0.5, 0.5]], "relaxed_in": "r²SCAN", "starting_structure": "a calculated one from the Materials Project"}, "values": {"slope_at_300_K_meV_per_K": -0.18, "zero_point_shift_meV": -21, "shift_at_300_K_meV": -60, "change_from_0_to_300_K_meV": -39, "band_gap_at_300_K_in_r²SCAN_eV": 0.25, "by_vibrations_at_a_fixed_lattice": {"slope_at_300_K_meV_per_K": -0.17, "zero_point_shift_meV": -20, "shift_at_300_K_meV": -56}, "by_thermal_expansion": {"slope_at_300_K_meV_per_K": -0.01, "zero_point_shift_meV": -1, "shift_at_300_K_meV": -4}, "valence_edge_at_a_fixed_lattice": {"at": "Γ", "slope_at_300_K_meV_per_K": 0.07, "zero_point_shift_meV": 8, "shift_at_300_K_meV": 23}, "conduction_edge_at_a_fixed_lattice": {"at": "X", "slope_at_300_K_meV_per_K": -0.1, "zero_point_shift_meV": -12, "shift_at_300_K_meV": -34}, "frohlich_coupling": {"hole": 0.081, "electron": 0.15}, "frohlich_binding_meV": {"hole": 2, "electron": 4}, "frohlich_mass_m_e": {"hole": 0.28, "electron": 0.93}, "mean_electronic_permittivity": 19.6, "mean_static_permittivity": 22.5, "mean_polar_phonon_meV": 24, "mean_phonon_meV": 17, "rms_displacement_along_one_axis_pm": {"Ni": {"0 K": 4.5, "300 K": 8.6}, "Y": {"0 K": 3.7, "300 K": 7.6}, "Bi": {"0 K": 3.0, "300 K": 7.2}}, "volume_change_in_a_learned_potential_percent": {"0 K": 0.39, "300 K": 1.2}}, "ground_state": {"method": "r²SCAN", "program": "our DFT code", "energy_above_hull_meV_per_atom": 0, "band_gap_eV": 0.31, "band_gap_with_spin_orbit_eV": 0.22, "magnetic_order": "none"}, "notes_on_the_results": {"notes": ["A second learned potential, PET-MAD, gives its own expansion, likewise of a structure that it relaxed, which moves the gap by −1 meV at 0 K and −4 meV at 300 K, with a slope of −0.011 meV/K.", "Halving that mesh moves the shifts at 0 and 300 K by 1 and 0 meV, and the slope by 0.01 meV/K.", "The gap is narrower than any on which the supercell's one wave vector has been tested, so that may screen the vibrations wrongly.", "In VASP's runs for the vibrations, the gap between the wave vectors of the ground state's edges is 0.29 eV before any shift."]}, "run_times": {"this_property": ["Our DFT code, r²SCAN single point, 8 runs (3 atoms): from 3 s (8×8×8 k-mesh) to 6 s (7×7×7 k-mesh) on 4 vCPUs (AMD EPYC), summing to 38 s.", "Our DFT code, r²SCAN DFPT permittivity and Born charges with their ground state (3 atoms, 7×7×7 k-mesh, further k-points of its own for the field's response): 23 s on 4 vCPUs (AMD EPYC).", "The learned potential PET-OMAD, relaxation, and quasi-harmonic phonons in supercells (3-atom unit cell): 29 s on 4 vCPUs (AMD EPYC).", "Our DFT code, r²SCAN single point with band energies, 7 runs (3 atoms, 7×7×7 k-mesh, bands at 32 k-points): 4 to 5 s each on 4 vCPUs (AMD EPYC), summing to 30 s.", "The learned potential PET-MAD, relaxation, and quasi-harmonic phonons in supercells (3-atom unit cell): 37 s on 4 vCPUs (AMD EPYC)."]}}